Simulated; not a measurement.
{"formula": "TlScI4", "space_group": "C2/m", "property": "effective masses", "method": {"name": "r²SCAN+rVV10 without spin–orbit coupling or phonons, as the bare bands' conductivity masses, averaged over each edge's carriers at 300 K", "program": "The DFT code and BoltzTraP2 26.3.1", "known_error": "Without spin–orbit coupling, masses in compounds of Tl, Pb, Bi, Po or At can be far off, and in our tests on two lead chalcogenides were about four times the measured ones or more."}, "notes": ["The layers lie in the bc plane.", "A carrier's mass is the harmonic mean over directions.", "The distance to the next band is the least at one k-point, among the states within 0.1 eV of the edge.", "Spin–orbit coupling on its heavy atoms can change the masses markedly.", "Values are capped at 50 mₑ. A heavier mass is only rough, and the interpolation's noise can make it far too light.", "Coordinates of k are in the reciprocal axes of the conventional cell.", "The remaining notes are on the crystal's structure and ground state.", "The gap of a halide in r²SCAN+rVV10 is typically 25 to 35% too narrow, by our tests.", "With spin–orbit coupling a gap in r²SCAN+rVV10 is usually too narrow, so it needn't be nearer the real one than the gap without."], "structure": {"cell": {"a": 13.691, "b": 4.237, "c": 8.515, "beta": 104.94}, "sites": [["Tl", "2a", 0, 0, 0], ["Sc", "2d", 0, 0.5, 0.5], ["I", "4i", 0.1219, 0, 0.4065], ["I", "4i", 0.3644, 0, 0.1844]], "relaxed_in": "r²SCAN+rVV10", "starting_structure": "a calculated one from the Alexandria database"}, "values": {"electron_mass_mₑ": 1.2, "electron_masses_by_direction_mₑ": {"along b": 0.44, "along a": 3.3, "normal to the ab plane": "over 50"}, "electron_mass_within_layers_mₑ": 0.87, "electron_density_of_states_mass_mₑ": 2.9, "effective_density_of_conduction_states_at_300_K_per_cm3": 1.2e+20, "conduction_bottom_at": "zone-boundary point k = (1, 0, −0.5)", "distance_to_the_next_conduction_band_eV": 0.74, "hole_mass_mₑ": 0.6, "hole_masses_by_direction_mₑ": {"at 13° from c": 0.27, "along b": 1.3, "at 13° from the normal to the bc plane": 1.8}, "hole_mass_within_layers_mₑ": 0.47, "hole_density_of_states_mass_mₑ": 0.81, "effective_density_of_valence_states_at_300_K_per_cm3": 1.8e+19, "valence_top_at": "zone-boundary point k = (0, 0, 0.5)", "distance_to_the_next_valence_band_eV": 0.39}, "ground_state": {"method": "r²SCAN+rVV10", "program": "dft", "energy_above_hull_meV_per_atom": 46, "magnetic_order": "none"}, "notes_on_the_results": {"notes": ["Electrons, whose edge lies at the zone-boundary point k = (1, 0, −0.5): 0.44 mₑ along b, 3.27 along a and 490 normal to the ab plane, with a harmonic mean of 1.16. Within the layers the mass runs from 0.44 mₑ along b to 41.8 along c, with a harmonic mean of 0.87. Their density-of-states mass, with all bands and valleys, is 2.91 mₑ. At the edge's own wavevector, the next band lies 0.85 eV higher. Among the states within 0.1 eV of the edge, that vertical distance falls to about 0.74 eV."]}, "run_times": {"this_property": ["r²SCAN+rVV10 single point with band energies (6 atoms, 48 k-points, bands at 64 k-points): 19 s on 4 vCPUs (Intel Xeon).", "r²SCAN+rVV10 single point with band energies, 5 runs (6 atoms, 48 k-points): from 4 s (bands at 135 k-points) to 12 s (bands at 320 k-points) on 16 vCPUs, summing to 40 s.", "BoltzTraP2, band interpolation and Boltzmann transport (6 atoms, 3 bands, 675 irreducible k-points): 19 s on 4 vCPUs (AMD EPYC).", "Together these used 13 vCPU-minutes."]}}